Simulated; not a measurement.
{"formula": "C7H10O6", "space_group": "P2_1", "property": "band gap under pressure", "method": {"name": "r²SCAN+rVV10, from cells of slightly less and more volume with the shape and atoms relaxed, at 0 K", "program": "dft", "known_error": "In our tests of r²SCAN on nine mostly stiff crystals without moments, the gap's dE/d ln V was on average 1.0 eV from the measured one and its dE/dP 7 meV per GPa, though a soft crystal's error per GPa can be many times that."}, "notes": ["The remaining notes are on the crystal's structure and ground state.", "In a crystal of molecules, the gap in r²SCAN+rVV10 was typically 35 to 45% narrower than by G₀W₀ in our tests."], "caution": "Some of these results are doubtful; see the notes after them.", "values": {"gap_slope_with_pressure_meV_per_GPa": null, "gap_slope_with_log_volume_eV": null, "least_direct_gap_slope_with_log_volume_eV": null, "hydrostatic_bulk_modulus_GPa": null}, "structure": {"cell": {"a": 6.515, "b": 5.232, "c": 11.055, "beta": 85.73}, "sites": [["C", "2a", -0.0215, 0, 0.2761], ["C", "2a", 0.1059, 0.3627, 0.8285], ["C", "2a", 0.1364, 0.824, 0.5865], ["C", "2a", 0.233, 0.5224, 0.911], ["C", "2a", 0.3194, 0.9264, 0.5132], ["C", "2a", 0.4385, 0.2097, 0.8028], ["C", "2a", 0.4549, 0.4725, 0.8591], ["H", "2a", 0.0202, 0.7688, 0.1189], ["H", "2a", 0.0503, 0.8632, 0.3343], ["H", "2a", 0.0919, 0.1417, 0.2424], ["H", "2a", 0.1907, 0.7239, 0.9096], ["H", "2a", 0.2789, 0.5214, 0.0857], ["H", "2a", 0.2856, 0.118, 0.4823], ["H", "2a", 0.3497, 0.8013, 0.4347], ["H", "2a", 0.3292, 0.1361, 0.0528], ["H", "2a", 0.4549, 0.9238, 0.5653], ["H", "2a", 0.4924, 0.6081, 0.7849], ["O", "2a", 0.0377, 0.404, 0.4137], ["O", "2a", 0.1885, 0.6239, 0.6553], ["O", "2a", 0.1998, 0.421, 1.0305], ["O", "2a", 0.2441, 0.1565, 0.7827], ["O", "2a", 0.3948, 0.9673, 0.0568], ["O", "2a", 0.4222, 0.5603, 0.221]], "relaxed_in": "r²SCAN+rVV10", "starting_structure": "a measured one from the Crystallography Open Database"}, "ground_state": {"method": "r²SCAN+rVV10", "program": "dft", "energy_above_hull_meV_per_atom": 199, "band_gap_eV": 4.9, "magnetic_order": "none"}, "notes_on_the_results": {"notes": ["Under pressure the cell's shape doesn't follow smoothly, so the numbers that follow may be far off, and don't count as results. With 2% less and more volume (steps of 0.02 in ln V), and the shape and atoms relaxed, the pressure changes by +0.33 and −0.27 GPa, which is a bulk modulus of 14.8 GPa. Each 1% of volume changes a by 0.33%, b by 0.21% and c by 0.42%, and the angles too. The r²SCAN+rVV10 gap changes by −15 meV when squeezed and by +16 meV when stretched, so dE/d ln V is 0.80 eV and dE/dP is −53.7 meV per GPa. The least direct gap changes by −13 meV when squeezed and by +13 meV when stretched, so its dE/d ln V is 0.64 eV and its dE/dP is −43.1 meV per GPa.", "The remaining notes are on the crystal's structure and ground state.", "The crystal's relaxation moved far from the starting structure.", "Its volume ends 10% smaller and its cell's c ends 16% shorter than in the measured structure from which it began. The calculation leaves out thermal and zero-point expansion."]}, "run_times": {"this_property": ["r²SCAN+rVV10 relaxation in a fixed cell, 9 runs (46 atoms, 108 k-points): from 14 s (1 step) to 96 s (10 steps) on 16 vCPUs, summing to 7.8 min.", "r²SCAN+rVV10 single point with band energies, 3 runs (46 atoms, bands at 34 k-points): from 9 s to 13 s (both of those: 24 k-points) on 16 vCPUs (AMD EPYC), summing to 32 s.", "Together these used 2.2 vCPU-hours."]}}